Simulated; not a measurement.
{"formula": "EuIrGe3", "space_group": "I4mm", "property": "relaxed structure and formation energy", "method": {"name": "r²SCAN", "program": "dft", "known_error": "On alloys and other crystals with few anions or none in our tests, it missed measured formation enthalpies by 0.05 eV per atom and volumes by 1.5% on average. Its competing phases and elements may have used one too. Put on one zero, their energies agreed within 0.13 meV per atom in nine of ten, but about one magnetic run in fifty ended in another state."}, "notes": ["A learned potential took the relaxation's first steps, and DFT finished it. No distortion of lower symmetry was looked for, except any that an order of spins or orbitals brings, so the crystal may be unstable against one.", "The values with spin–orbit coupling rest on a further run, with no atom moved and the spins started along c. All the others leave it out.", "The hull is built from a list of measured and predicted phases of these elements, in the same method. Most of those were relaxed by a learned potential and then loosely by DFT, which in a few left the potential's cell as it was.", "In our tests the cohesive energies of 22 transition metals missed by 0.4 eV per atom on average, and a compound carries its elements' errors in proportion.", "The states at the Fermi level are averaged over about 0.1 eV.", "A label such as Ge1 counts that element's sites, in the structure's order.", "The formation energy is relative to distorted bcc Eu (antiferromagnetic in r²SCAN), fcc Ir and diamond Ge.", "Our list of phases has no other structure of this formula, so none was compared.", "r²SCAN puts Eu's filled 4f levels too high, which narrows the gap of a compound of divalent Eu or closes it, and its volume can be 5% too small.", "r²SCAN can choose the wrong magnetic order in a metal."], "structure": {"cell": {"a": 4.426, "c": 10.055}, "sites": [["Eu", "2a", 0, 0, 0], ["Ir", "2a", 0, 0, 0.346], ["Ge", "2a", 0, 0, 0.5831], ["Ge", "4b", 0, 0.5, 0.2414]], "relaxed_in": "r²SCAN", "before_relaxation": {"source": "a calculated one from the Materials Project", "space_group": "I4mm", "cell": {"a": 4.472, "c": 10.135}, "sites": [["Eu", "2a", 0, 0, 0], ["Ir", "2a", 0, 0, 0.3474], ["Ge", "2a", 0, 0, 0.584], ["Ge", "4b", 0, 0.5, 0.2447]]}}, "values": {"formation_energy_eV_per_atom": -0.64, "energy_above_hull_meV_per_atom": 0, "cohesive_energy_eV_per_atom": 4.83, "band_gap_eV": 0.0, "states_at_fermi_level_per_eV_per_atom": 0.46, "unenhanced_sommerfeld_coefficient_mJ_per_K2_per_mol_of_atoms": 1.08, "density_g_per_cm3": 9.48, "volume_Å3_per_atom": 19.7, "magnetic_order": "antiferromagnetic", "kind_of_order_is_decided_in_this_method": true, "net_moment_μB_per_formula_unit": 0.0, "formation_energy_with_spin_orbit_eV_per_atom": -0.637, "band_gap_with_spin_orbit_eV": 0.0, "states_at_fermi_level_with_spin_orbit_per_eV_per_atom": 0.58, "dimensions_of_bonding": 3, "is_polar": true, "nearest_neighbours_Å": {"Ir–Ge": 2.38, "Eu–Ge": 3.24}, "neighbours": {"Eu": "12 Ge (4 at 3.24, 4 at 3.29 and 4 at 3.41 Å) and 5 Ir (1 at 3.48 and 4 at 3.49 Å)", "Ir": "5 Ge (1 at 2.38 and 4 at 2.45 Å) and 5 Eu (1 at 3.48 and 4 at 3.49 Å)", "Ge1": "1 Ir at 2.38 Å, 4 Ge at 2.73 Å and 4 Eu at 3.24 Å", "Ge2": "2 Ir at 2.45 Å (129° apart), 2 Ge at 2.73 Å and 4 Eu (2 at 3.29 and 2 at 3.41 Å) [4 more Ge at 3.13 Å]"}, "lowest_mixture_of_other_formulas": [{"formula": "Eu2Ir3Ge5", "space_group": "Ibam", "share_of_atoms": 0.667, "formation_energy_eV_per_atom": -0.698, "structure_is_by_analogy": true}, {"formula": "EuGe2", "space_group": "P-3m1", "share_of_atoms": 0.2, "formation_energy_eV_per_atom": -0.608, "structure_is_from": "the Materials Project"}, {"formula": "Ge", "share_of_atoms": 0.133}], "energy_above_that_mixture_meV_per_atom": -53}, "measured": ["The measured magnetic order of its Eu atoms is antiferromagnetic, cycloidal, with k = (0.012, 0.012, 0.8), at 2.4 K, by resonant x-ray diffraction, on a single crystal (Matsumura et al., arXiv:2206.06596, 2022).", "The measured Néel temperature of its Eu atoms is 12.4 K, by magnetic susceptibility, on a single crystal (Maurya et al., arXiv:1503.00936, 2015).", "The measured hyperfine field of its Eu atoms is 28.9 T, at 4.2 K, by Mössbauer spectroscopy (Maurya et al., arXiv:1503.00936, 2015).", "A real order can be non-collinear, or repeat over a longer distance than any of the few arrangements that are calculated.", "Measured: saturation moment per atom 1.4 μB (single crystal, in a saturating field, high-field magnetization)."], "notes_on_the_results": {"notes": ["The relaxed crystal is itself among the listed phases, one from the Materials Project, and the Materials Project or the COD lists a sample in its space group."]}, "run_times": {"relaxation_and_ground_state": ["r²SCAN single point, 6 runs (spin-polarised): from 8 s (5 atoms, 5×5×5 k-mesh) to 46 s (10 atoms, 256 k-points, light settings) on 4 vCPUs (AMD EPYC), summing to 2.7 min.", "r²SCAN single point, 2 runs (10 atoms, spin-polarised): 20 s (256 k-points, light settings) and 25 s (512 k-points) on 16 vCPUs (AMD EPYC).", "r²SCAN relaxation (5 atoms, 400 k-points, spin-polarised, 6 steps): 29 s on 4 vCPUs (AMD EPYC).", "r²SCAN single point with band energies (10 atoms, 512 k-points, bands at 314 k-points, spin-polarised): 67 s on 16 vCPUs (AMD EPYC).", "r²SCAN single point with density of states (10 atoms, 98 k-points, 784-point k-mesh for the density of states, spin-polarised): 35 s on 16 vCPUs (AMD EPYC).", "r²SCAN+SOC single point with density of states (10 atoms, 98 k-points, 784-point k-mesh for the density of states): 4.1 min on 16 vCPUs (AMD EPYC).", "Together these used 2.0 vCPU-hours."]}}